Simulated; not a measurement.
{"formula": "Ti2RhSi2", "space_group": "C2/m", "property": "Bader charges", "method": {"name": "r²SCAN, with Bader's analysis of the density", "program": "our DFT code", "known_error": "In our tests on over 100 crystals, our DFT code's and VASP's mean charges of an element differed by 0.01 e in the median, and by about 0.3 e at most, in perchlorates, where our DFT code's match a calculation with all the electrons."}, "notes": ["Sites are numbered by element in the order of the structure's list, and are given only where an element's atoms differ by 0.05 e or more.", "A Bader charge is not an oxidation state: in a salt it's usually smaller, and in an alloy it also counts how the atoms share the space.", "Our own script averages the atoms' charges, and gives any maximum of the density on a bond between two like atoms of a non-metal or metalloid to those atoms.", "Electrons between the atoms, as in an electride, count as an atom's unless the density has a maximum there."], "values": {"mean_charges_e": {"Ti": 1.37, "Rh": -1.52, "Si": -0.61}, "charges_of_unlike_sites_e": {"Ti1": 1.41, "Ti2": 1.33, "Si1": -0.05, "Si2": -1.17}, "mean_basin_volumes_Å3": {"Ti": 10.8, "Rh": 19.1, "Si": 16.6}}, "structure": {"cell": {"a": 9.734, "b": 3.823, "c": 8.998, "beta": 117.92}, "sites": [["Ti", "4i", 0.0077, 0, 0.1793], ["Ti", "4i", 0.1827, 0, 0.5981], ["Rh", "4i", 0.2819, 0, 0.134], ["Si", "4i", 0.3657, 0, 0.9228], ["Si", "4i", 0.4715, 0, 0.6169]], "relaxed_in": "r²SCAN", "starting_structure": "a calculated one from the Alexandria database"}, "ground_state": {"method": "r²SCAN", "program": "our DFT code", "energy_above_hull_meV_per_atom": 59, "magnetic_order": "none"}, "notes_on_the_results": {"notes": ["The remaining notes are on the crystal's structure and ground state.", "Another structure of this formula, one from Alexandria in space group P4/mbm, lies 57 meV per atom below the crystal."]}, "run_times": {"this_property": ["Our DFT code, r²SCAN single point with Bader charges (10 atoms, 675 k-points): 11 s on 16 vCPUs (AMD EPYC)."]}}